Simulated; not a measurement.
{"formula": "Zn8TeSe7", "space_group": "F-43m", "property": "point defect", "of": {"defect": "interstitial H"}, "method": {"name": "HSE06 supercell at one k-point, with the atoms relaxed from where r²SCAN left them after a search in PBEsol, and corrected for its size, with r²SCAN's changes of energy in a larger supercell of 128 atoms", "program": "VASP 6.6.1, with our DFT code for the band gap and the permittivities, and pydefect 0.10.1 for the correction", "known_error": "Hydrogen's levels were 0.09 eV from measured ones on average in eight semiconductors; those tests had no larger supercell and no relaxation in the hybrid."}, "notes": ["Only its likeliest places were calculated, so a lower one may have been missed. Only the nearest neighbours are listed, so longer bonds may be left out.", "The remaining notes are on the crystal's structure and ground state.", "The gap in r²SCAN is typically 20 to 30% too narrow, by our tests.", "With spin–orbit coupling a gap in r²SCAN is usually too narrow, so it needn't be nearer the real one than the gap without."], "structure": {"cell": {"a": 11.449}, "sites": [["Zn", "16e", 0.1299, 0.1299, 0.1299], ["Zn", "16e", 0.6247, 0.6247, 0.6247], ["Te", "4a", 0, 0, 0], ["Se", "4b", 0.5, 0.5, 0.5], ["Se", "24g", 0.5005, 0.25, 0.25]], "relaxed_in": "r²SCAN", "starting_structure": "an ordered model of a disordered alloy, made by putting other elements into a structure from the Materials Project or the Crystallography Open Database and relaxing it with the learned potential PET-OMat"}, "values": {"host_band_gap_eV": 2.07, "stable_charges": [1, -1], "transition_levels": [{"charges": "+1/-1", "above_valence_band_eV": 1.43, "below_conduction_band_eV": 0.65}]}, "ground_state": {"method": "r²SCAN", "program": "our DFT code", "energy_above_hull_meV_per_atom": 13, "magnetic_order": "none"}, "notes_on_the_results": {"notes": ["Charges from +1 to −1 were calculated, in a supercell of 64 atoms whose images lie 11.4 Å apart. There, at one mean-value k-point, away from Γ, VASP relaxed 21 defect structures with PBEsol, and then, with r²SCAN, the best at each charge that the defect held. A relaxation stops, often at its first step in the second functional, once it is predicted to gain under 4 meV more in the first or 8 meV in the second, and that gain is counted. One that runs out of steps may have up to 50 meV left. The size correction (after Kumagai and Oba) uses a static permittivity of 9.7.", "VASP then relaxed the perfect cell and four of the defect's structures in HSE06, on the same lattice. The perfect cell's atoms moved by up to 0.02 Å, which gained 0.01 eV, and the defect's structures were given the same moves beforehand. The valence-band top is the perfect cell's highest level, moved by r²SCAN's step from its k-point to the true top. The gap of 2.07 eV is HSE06's by our DFT code on r²SCAN's structure, less the 0.05 eV by which relaxing narrowed it at the cell's k-point. These values leave out spin–orbit coupling, which narrows the ground state's gap by 0.16 eV.", "With r²SCAN, VASP also relaxed the states that are stable or nearly so in a larger supercell, of 128 atoms whose images lie 16.2 Å apart, and corrected them likewise. That changed their energies by −0.04 eV at +1, 0.00 eV at 0 and +0.01 eV at −1. HSE06 wasn't run in that cell, and its energies at those charges are given the same changes.", "As the Fermi level rises through the gap, the defect's charge goes from +1 to −1. (+1/−1) lies 1.43 eV above the valence-band top and 0.65 eV below the conduction-band bottom. It takes more than one electron at once (negative U), and there the charge 0 lies 0.63 eV higher by a hydrogen-like estimate.", "Counting from the valence-band top, the study from r²SCAN's energies, in HSE06's gap of 2.12 eV on r²SCAN's structure, has (+1/−1) at 1.34 eV.", "At a charge of +1, it has 1 Se at 1.49 Å. At a charge of −1, it has 3 Zn at 1.82 to 2.03 Å.", "The defect's own relaxation in HSE06 gained 0.02 eV at +1, 0.04 eV at 0 and 0.03 eV at −1.", "From H₂ gas at 1000 K and 1 bar, whatever else that would form, H⁺ costs 0.86 eV with the Fermi level at the valence-band top."]}, "run_times": {"this_property": ["Our DFT code, r²SCAN single point (16 atoms, 3×3×3 k-mesh): 9 s on 4 vCPUs (Intel Xeon 6975P-C).", "Our DFT code, HSE06 single point with band energies (16 atoms, 3×3×3 k-mesh, bands at 1 k-point): 46 s on 16 vCPUs (AMD EPYC).", "Our DFT code, r²SCAN single point with band energies (16 atoms, 4×4×4 k-mesh, bands at 4 k-points): 11 s on 4 vCPUs (AMD EPYC).", "Our DFT code, r²SCAN DFPT Γ-point phonons, permittivity and Born charges with their ground state (16 atoms, 4×4×4 k-mesh, 4×4×4 k-mesh for the density and further k-points of its own for the field's response): 81 s on 16 vCPUs (AMD EPYC).", "pydefect, finite-size charge corrections, 27 runs: 1 to 4 s each on 4 vCPUs (AMD EPYC), summing to 65 s.", "Its runs, timed or not, include those on the perfect crystal, and the semilocal search for the defect's structures."]}}